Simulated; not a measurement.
{"what": "Modifying a surface, as before an etch: added Cl, on bare Al(110)", "coverage": "12 Cl atoms in the cell, which is 13.3 per nm², or 3/2 for each (1×1) cell of the unreconstructed face", "series": "The coverage changes, through 1, 2, 4, 6, 8, 12 and 16 in the cell.", "method": "Plane-wave PAW DFT in our DFT code, with a smooth cutoff centred on 570 eV, a shifted 3×4 mesh, a dipole correction, and Gaussian smearing of 0.2 eV, extrapolated to zero. Slabs and gases were relaxed in r²SCAN+rVV10. RPBE and rev-vdW-DF2 are single points on the r²SCAN+rVV10 structures and lattice, and of those only rev-vdW-DF2 has dispersion. The cell keeps the untreated lattice, so a modified layer can be strained. Energies have no zero-point, thermal or spin–orbit terms, and none is a barrier. Each slab's energy had a search for lower electronic states, spin-polarised ones included. Each gas is the lowest of a few shapes, in each functional's own lowest spin, which needn't be the measured ground state.", "starting_surface": "Al₆₄, over 90.0 Å². The slab was cut from the bulk crystal, with 8 atomic layers. The lowest 3 are held at the bulk's places.", "search": "Basin hopping with short anneals, on the learned potentials PET-MAD-XS and PET-MAD-S (1.6), which have no spin, tried 15,625 structures, with the added atoms on the surface, in its bonds and beneath it. From the lowest, 400 more were tried on another learned potential. The lowest structures with other added elements were also tried here, first on a learned potential. The surface's own atoms could move, but none was added or lost. A structure didn't count if a molecule had come off, if two like added atoms had bonded, if one lay among the held atoms, or if it stood over 6 Å above the starting top. DFT calculated 21 of them and relaxed 12, with PET-MAD-S choosing the optimiser's steps. DFT ranked them without spin, apart from the few that had a search for lower states. The lowest in this cell needn't be the real surface's form, nor one that it can reach.", "known_errors": "This kind's check against measurements passed for structures, and missed for energies and levels. In r²SCAN+rVV10, 25 bond lengths of adatoms on metals, Si and Ge were off by a mean 1.3% (0.03 Å), and the commonest site was right in all 30 layers, though for I on Ni(100) the lowest structure was a rebuilt one, and not the measured overlayer. It overbound H, O, Cl and I on metals by a mean 12% of the bond to the free atom (0.41 eV in 14 cases, against a mark of 8%), and by 28% in the four with a halogen. On those 14, rev-vdW-DF2 erred by 12% and RPBE by 5%. They take the lowest calculated coverage, which can be below the measured one. In r²SCAN+rVV10, eight changes of a work function, ionisation energy or electron affinity were off by a mean 38% (0.51 eV, against a mark of 25%), and 11 of 12 measured signs were right. The largest error was 87% (2.6 eV), for O on diamond, where the search found a rebuilt layer that the real surface needn't have. Against nine measured enthalpies of reactions among main-group gases, the bare electronic energies were off by a mean 2% (0.16 eV) in r²SCAN+rVV10, 8% in RPBE, 5% in rev-vdW-DF2 and 2% in HSE06. Against four of tungsten's fluorides, which also lack spin–orbit coupling, r²SCAN+rVV10 overbound by a mean 7% (0.9 eV). Removal energies haven't been checked against measurements, and aren't etch rates. They can jump by several eV between coverages, with how well the hole heals. Of about 1,600 whose remaining atoms another calculation also reached, a fifth were over 10% lower with the rest in its lowest known form. RPBE's removal energies can be far below the others'. In one test each on Si, TiN and HfO₂, relaxing the slabs in RPBE at its own volume raised them by 1, 5 and 19% (up to 0.65 eV), which closed under a fifth of that difference. A second search, twice as hard and from another seed, ended over 0.05 eV a cell above or below the first in 3 of 78 plain overlayers, and in 33 of 76 rebuilt layers. Those 33 differed by a median 3% of the mean reaction energy (0.04 eV), and four by over 10%. On the same structures and one k-point, VASP differed from our DFT code by a mean 0.7% in both 173 reaction energies (0.01 eV) and 100 removal energies (0.03 eV). Lower structures can still have been missed. A rebuilt layer's shift of levels depends on the structure that its search ended in, which all the methods share. In 76 such layers a second search moved it by a mean 22% (0.24 eV) in r²SCAN+rVV10, and by up to 2 eV, with a change of sign. It moved 78 plain overlayers' shifts by a mean 4%, and seven of those by 0.05 to 0.5 eV.", "lowest_structure_in_r²SCAN+rVV10": "Back bonds broken in the cell: 20. Added atoms that lie beneath a neighbour: 4. Atoms other than H, N, O, S and halogens that lie over 1.2 Å from the starting places that they best match: 3 Al (up to 5.6 Å; 3 lifted by over 1.5 Å, and at most 4.2).", "reaction_energies_eV (negative is downhill)": [{"reaction": "1/2 Cl₂(g) → Cl(surface)", "mean_from_the_starting_surface": {"r²SCAN+rVV10": -2.41, "RPBE": -1.98, "rev-vdW-DF2": -2.24}, "methods_on_its_sign": "they agree", "mean_from_8_to_12_in_the_cell": {"r²SCAN+rVV10": -2.28, "RPBE": -1.91, "rev-vdW-DF2": -2.13}}, {"reaction": "Cl(g) → Cl(surface)", "mean_from_the_starting_surface": {"r²SCAN+rVV10": -3.72, "RPBE": -3.27, "rev-vdW-DF2": -3.65}, "methods_on_its_sign": "they agree"}, {"reaction": "HCl(g) → Cl(surface) + 1/2 H₂(g)", "mean_from_the_starting_surface": {"r²SCAN+rVV10": -1.45, "RPBE": -1.07, "rev-vdW-DF2": -1.38}, "methods_on_its_sign": "they agree"}], "taking_off_an_atom": {"about": "The energy to take one atom of the surface into the gas, alone or with ligands from within 5 Å. PET-MAD-S ranked up to 12 unlike atoms that have enough within that reach, mostly with only their own and the nearest others, and DFT relaxed what the easiest of those left behind. That had no further search, so each value is an upper bound on its reaction's energy in this cell. A lone atom was taken from a modified site. Bonds and moves are net changes, since a like atom can drop into the hole. Only these products were tried.", "from_this_surface": [{"leaves_as": "AlCl₂(g)", "its_unpaired_electrons_in_r²SCAN+rVV10": 1, "energy_eV": {"r²SCAN+rVV10": 2.7, "RPBE": 2.08, "rev-vdW-DF2": 2.52}, "methods_on_the_sign": "they agree", "bonds_cut": {"Al–Cl": 2}, "net_bonds_gained_by_the_rest": {"Al–Cl": 1}, "its_ligands": "It had 2 of its 2 ligands already.", "atoms_tried": 3, "largest_move_of_the_rest_Å": 1.33}, {"leaves_as": "AlCl(g)", "its_unpaired_electrons_in_r²SCAN+rVV10": 0, "energy_eV": {"r²SCAN+rVV10": 2.74, "RPBE": 2.11, "rev-vdW-DF2": 2.23}, "methods_on_the_sign": "they agree", "bonds_cut": {"Al–Cl": 3}, "net_bonds_gained_by_the_rest": {"Al–Cl": 2, "Al–Al": -3}, "its_ligands": "It had 1 of its 1 ligand already.", "atoms_tried": 3, "largest_move_of_the_rest_Å": 1.63}, {"leaves_as": "AlCl₃(g)", "its_unpaired_electrons_in_r²SCAN+rVV10": 0, "energy_eV": {"r²SCAN+rVV10": 0.91, "RPBE": -0.16, "rev-vdW-DF2": 0.84}, "methods_on_the_sign": "they disagree, though the two with dispersion agree", "bonds_cut": {"Al–Cl": 3}, "net_bonds_gained_by_the_rest": {"Al–Cl": 1}, "its_ligands": "It had 3 of its 3 ligands, but by the net change it left 1 of those behind, and took 1 from other atoms.", "atoms_tried": 3, "largest_move_of_the_rest_Å": 1.62}], "from_the_starting_surface": [{"leaves_as": "Al(g)", "its_unpaired_electrons_in_r²SCAN+rVV10": 1, "energy_eV": {"r²SCAN+rVV10": 3.92, "RPBE": 3.27, "rev-vdW-DF2": 3.48}, "methods_on_the_sign": "they agree", "bonds_cut": {"Al–Al": 7}, "atoms_tried": 3, "largest_move_of_the_rest_Å": 0.09}]}, "the_modified_layer": {"about": "All in r²SCAN+rVV10, as means over each group. For the surface's own atoms, two numbers are the values before and after the modification. Bonds are judged by distance. A back bond joins two of the starting surface's atoms, other than H and terminal groups, and counts as broken once it's 25% longer or another atom has gone into it. ICOHP (more negative for a stronger covalent bond, and not a bond energy) and the bond order ICOBI come from our DFT code's own, still provisional projection, and compare only between bonds of the same elements. Bader's charges are left out where their basins are in doubt. Löwdin's depend on the projection, and show only trends.", "added_atoms": [{"atoms": "6 Cl, bonded to 1 Al", "height_over_those_Å": 1.04, "Bader_charge_e": -0.81, "Löwdin_charge_e": -0.27, "Cl–Al": {"length_Å": 2.086, "range_Å": [2.07, 2.13], "ICOHP_eV": -7.29, "ICOBI": 0.92}}, {"atoms": "3 Cl, bonded to 2 Al, with at least one of those over 0.6 Å above it", "height_over_those_Å": 0.31, "Bader_charge_e": -0.89, "Löwdin_charge_e": -0.15, "Cl–Al": {"length_Å": 2.306, "range_Å": [2.23, 2.4], "ICOHP_eV": -4.62, "ICOBI": 0.54}}, {"atoms": "2 Cl, bonded to 2 Al", "height_over_those_Å": 0.72, "Bader_charge_e": -0.86, "Löwdin_charge_e": -0.14, "Cl–Al": {"length_Å": 2.289, "range_Å": [2.21, 2.42], "ICOHP_eV": -4.72, "ICOBI": 0.56}}, {"atoms": "1 Cl, bonded to 1 Al, with at least one of those over 0.6 Å above it", "height_over_those_Å": -1.3, "Bader_charge_e": -0.84, "Löwdin_charge_e": -0.27, "Cl–Al": {"length_Å": 2.132, "ICOHP_eV": -6.53, "ICOBI": 0.79}}], "lowest_and_highest_added_atom_over_the_starting_top_Å": [1.52, 5.49], "mean_distance_to_the_nearest_like_added_atom_Å": {"Cl": 3.47}, "the_surface's_atoms": [{"atoms": "5 Al, bonded to 1 Cl of the added atoms", "rise_Å": -0.05, "Bader_charge_e": [-0.07, 0.37], "change_of_Löwdin_charge_e": 0.15, "back_bonds_an_atom": {"before": 7.0, "kept": 6.2, "broken": 0.8}, "kept_back_bonds": {"to": "Al", "length_Å": [2.786, 2.773], "ICOHP_eV": [-2.15, -2.3], "ICOBI": [0.357, 0.362]}}, {"atoms": "3 lifted Al, bonded to 4 Cl of the added atoms", "rise_Å": 3.74, "Bader_charge_e": [-0.07, 2.47], "change_of_Löwdin_charge_e": 0.83, "back_bonds_an_atom": {"before": 7.0, "kept": 0.0, "broken": 7.0}}], "broken_back_bonds_in_the_cell": 20}, "levels_eV": {"work_function_before_and_after": {"r²SCAN+rVV10": [4.18, 5.61], "RPBE": [4.03, 5.46], "rev-vdW-DF2": [4.26, 5.67]}, "its_change": {"r²SCAN+rVV10": 1.44, "RPBE": 1.44, "rev-vdW-DF2": 1.41}}, "other_structures": {"others_that_r²SCAN+rVV10_relaxed_to_within_0.01_to_0.2_eV_a_cell": 5, "some_with_other_sites_or_bonds (which needn't be the next lowest)": [{"r²SCAN+rVV10_energy_above_this_one_eV_a_cell": 0.0, "added_atoms": "6 Cl bonded to 1 Al; 4 Cl bonded to 2 Al, with at least one of those over 0.6 Å above it; 1 Cl bonded to 1 Al, with at least one of those over 0.6 Å above it; 1 Cl bonded to 2 Al. Broken bonds of the surface's own: 20."}]}, "structure": {"about": "Relaxed in r²SCAN+rVV10, in Cartesian Å, and without its 40 deepest atoms.", "cell": [[11.281, 0.0, 0.0], [0.0, 7.977, 0.0], [0.0, 0.0, 29.0]], "added": ["Cl 6.53 2.44 17.31", "Cl 1.20 5.18 17.16", "Cl 10.36 2.00 16.66", "Cl 4.57 5.30 16.48", "Cl 2.96 2.17 16.00", "Cl 7.98 5.40 15.82", "Cl 8.40 0.42 14.17", "Cl 5.91 3.19 14.01", "Cl 0.55 0.29 13.97", "Cl 2.21 4.89 13.90", "Cl 4.85 7.72 13.72", "Cl 10.13 3.34 13.33"], "others": ["Al 6.40 4.06 16.01", "Al 2.64 4.22 16.00", "Al 10.18 1.65 14.63", "Al 8.50 0.01 11.79", "Al 5.59 3.98 11.79", "Al 5.70 7.95 11.78", "Al 2.86 4.01 11.77", "Al 0.02 7.96 11.71", "Al 7.09 5.91 10.57", "Al 1.44 2.03 10.50", "Al 7.08 2.01 10.50", "Al 9.89 1.98 10.47", "Al 1.41 5.98 10.46", "Al 4.23 1.98 10.46", "Al 9.87 5.99 10.46", "Al 4.23 5.97 10.41", "Al 11.26 3.99 9.13", "Al 2.81 0.01 9.12", "Al 8.50 3.98 9.12", "Al 5.63 7.96 9.02", "Al 5.64 3.98 8.98", "Al 8.46 7.96 8.97", "Al 2.83 3.97 8.94", "Al 0.00 7.97 8.92"]}, "run_times": ["r²SCAN+rVV10 relaxation of the starting surface in our DFT code, with other functionals' single points (64 atoms): 290 s on 16 vCPUs (AMD EPYC).", "r²SCAN+rVV10 relaxations of a gas in our DFT code, with other functionals' single points, 8 runs (1 to 4 atoms): 29 to 1,596 s each on 8 vCPUs (AMD EPYC, Intel Xeon).", "relaxations with the treatment undone, on the learned potential PET-MAD-S (1.6): 43 s on 32 vCPUs (AMD EPYC 9755).", "r²SCAN+rVV10 relaxations of the surfaces that products leave behind, in our DFT code, with other functionals' single points, 2 runs (63 to 73 atoms): 539 to 791 s each on 32 vCPUs (AMD EPYC).", "basin hopping on the learned potentials PET-MAD-XS and PET-MAD-S (1.6), 2 runs (76 atoms): 1,539 to 2,454 s each on 16 vCPUs (Intel Xeon).", "random changes to structures, with no calculation, 2 runs: 6 to 7 s each on 4 vCPUs (AMD EPYC, Intel Xeon).", "relaxations with a learned potential, and not DFT, 4 runs (76 atoms): 1 to 24 s each on one shared H100.", "r²SCAN+rVV10 relaxations of a coverage's candidates in our DFT code, with other functionals' single points, 2 runs (76 atoms): 408 to 1,466 s each on 32 vCPUs (AMD EPYC 9755, Intel Xeon)."]}